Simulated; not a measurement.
{"step": "CH3C(CH3)NH* → CH3C(CH3)N* + H*", "face": "CoSi(100)", "about": "Part of a network of reactions for the thermal atomic layer deposition of CoSi on itself. The slab was cut from the crystal at rev-vdW-DF2's lattice (a = 4.419 Å), and is 7.5 Å thick, with its lowest 50% of atoms held and Co and Si outermost. In rev-vdW-DF2 it had the lowest surface energy, by only 1 to 3%, of 29 endings of 6 low-index faces that aren't polar, each in its smallest cell, at chemical potentials midway between those of the film's equilibria with its two neighbouring solids. In rev-vdW-DF2's tests of this slab with Cl, CO and an adatom, a finer k-mesh than the energies' moved an energy of adsorption by up to 0.008 eV (0.5%), a wider cell (where the site was the same) by 0.005 eV (0.3%), and more held layers by 0.01 eV (0.7%), where the percentages are of those energies' mean size. The clean slab has no moment in rev-vdW-DF2, but r²SCAN+rVV10 has a magnetic state that is 20 meV an atom lower, which isn't used.", "method": "Plane-wave PAW DFT in our DFT code. rev-vdW-DF2 made the structures and vibrations, from starts that learned potentials proposed, and r²SCAN+rVV10, optB88-vdW and RPBE are single points on those structures. optB88-vdW is close kin to rev-vdW-DF2, so their agreement shows little, and RPBE has no dispersion, so it binds large fragments too weakly. A star marks what is adsorbed. Each fragment is alone in its cell on a clean face, where a film that grows is crowded and rough. Energies are electronic, with no zero-point energy unless they say so. The slab is Co48Si48, with its lowest 48 atoms held, in a cell of 1.17 nm² by 25 Å, with a dipole correction. Its k-mesh is 2×2 shifted for structures and 3×3 for energies, which are extrapolated from a Gaussian smearing of 0.2 eV. Each energy had a search for lower electronic states. rev-vdW-DF2's also tested for a magnet, and the other methods have spin only where it found one. Wavenumbers are with the slab held still, so by the reduced mass the stretch of a bond to one of its atoms is too low, by up to about half where that atom is much the lighter. Reactants and products are each at their lowest found, and apart, from runs that aren't among those timed here. Free molecules and solids were relaxed in rev-vdW-DF2 too, in cells and meshes of their own, and each method has one cutoff for them and the slab. Atoms count as bonded within 1.22 times the sum of their covalent radii plus 0.1 Å, and hollows of different stacking aren't told apart.", "search": "The learned potential PET-MAD began 18 scans and 40 guesses with the bonds half made, and refined the lowest, which it also tried at 24 other places. Another learned potential climbed from 32 copies of the lowest tops. DFT tried 3 of the lowest paths, and a lower one may exist. Moves between sites and conformers are taken to be faster than the step. One calculator jumped between all these structures, which is the likely cause of any warning on its trajectory's energy.", "known_errors": ["Against 15 barriers of small molecules on Ru, Rh, Ir and NiAl, derived from measurements (three are those of functionals that match molecular beams, one of them RPBE), the mean absolute error was 0.41 eV (46% of the mean size) in rev-vdW-DF2, 0.50 (55%) in r²SCAN+rVV10, 0.35 (39%) in optB88-vdW and 0.16 (18%) in RPBE. On average rev-vdW-DF2 put the 7 from the gas 0.56 eV (77%) too low, the 5 splittings on the surface 0.29 eV (31%) too low and the 3 recombinations 0.28 eV (22%) too high. In rev-vdW-DF2, 29 differences between them of over 0.2 eV (0.87 on average) were 58% off, and 86% had the right sign. So rev-vdW-DF2 missed our pass mark (0.2 eV and 25%, with differences under 50% off and 85% right in sign). RPBE met it. Trends between faces are barely tested. No measured case had a halogen, a precursor or a large ligand, or was on Mo or a silicide.", "A random 162 steps were searched again on PET-MAD alone, about three times as hard and from another seed. In rev-vdW-DF2 its top was over 0.1 eV lower (about 14% of a typical barrier) in 24, and that much higher in 11. Only 10 of the lower ones were converged saddles that lead to the products, and those were at most 0.5 eV lower.", "As a test of the program alone, VASP made r²SCAN+rVV10 single points on the same structures for 1099 steps of smaller fragments without spin. Its barriers differed from our DFT code's by a mean 0.004 eV (0.6% of their mean size), and by at most 0.03."], "outcome": "The top is a saddle that was converged on DFT's forces, with a negative curvature along its mode. DFT relaxations from its two sides gave the structures before and after it. Those could stop at 0.05 eV/Å, so either may be a shelf and no true minimum.", "top_above_the_reactants_eV": {"rev-vdW-DF2": 1.1, "r²SCAN+rVV10": 1.19, "optB88-vdW": 1.1, "RPBE": 1.01, "range": "0.18 eV, 16% of their mean size (0.09 eV without RPBE)"}, "top_above_the_free_molecule_eV": {"rev-vdW-DF2": -0.64, "r²SCAN+rVV10": -0.77, "optB88-vdW": -0.61, "RPBE": 0.38, "range": "1.15 eV, 192% of their mean size (0.16 eV without RPBE)", "signs": "differ, but only by RPBE's"}, "reaction_energy_eV": {"rev-vdW-DF2": 0.15, "r²SCAN+rVV10": 0.2, "optB88-vdW": 0.09, "RPBE": -0.08, "range": "0.28 eV, 215% of their mean size (0.11 eV without RPBE)", "signs": "differ, but only by RPBE's"}, "rates": {"about": "By transition-state theory, at kT/h over the highest in free energy of the top and the two sides, with no tunnelling, diffusion or count of equivalent paths. Where two fragments meet, a constant is per site, and is to be multiplied by both coverages. The adsorbate's atoms vibrate harmonically on a rigid slab, with imaginary modes and those under 50 cm⁻¹ raised to that, which understates the entropy of what is loosely bound.", "°C": [200, 300, 400], "forward": {"rev-vdW-DF2_zero_point_change_to_the_top_eV": -0.18, "rev-vdW-DF2_prefactor_over_the_top_at_300_°C_per_s": "1.0e+14", "log10_rate_constant_per_s": {"rev-vdW-DF2": [4.1, 5.9, 7.2], "r²SCAN+rVV10": [3.2, 5.1, 6.5], "optB88-vdW": [4.1, 5.9, 7.2], "RPBE": [5.0, 6.7, 7.9], "range": [1.8, 1.6, 1.4], "range_without_RPBE": [0.9, 0.8, 0.7]}}, "backward": {"rev-vdW-DF2_zero_point_change_to_the_top_eV": -0.02, "rev-vdW-DF2_prefactor_over_the_top_at_300_°C_per_s": "5.0e+12", "log10_rate_constant_per_s": {"rev-vdW-DF2": [2.7, 4.5, 5.7], "r²SCAN+rVV10": [2.4, 4.2, 5.5], "optB88-vdW": [2.1, 4.0, 5.3], "RPBE": [1.3, 3.3, 4.7], "range": [1.4, 1.2, 1.0], "range_without_RPBE": [0.6, 0.5, 0.4]}}, "from_the_gas": {"about": "Of an ideal gas that is trapped at every collision, and then either leaves or takes this step, on 15 sites a nm².", "collisions_per_site_and_s_at_10_Pa": [11000.0, 9700.0, 9000.0], "log10_chance_per_collision": {"rev-vdW-DF2": [0.0, 0.0, 0.0], "r²SCAN+rVV10": [0.0, 0.0, 0.0], "optB88-vdW": [0.0, 0.0, 0.0], "RPBE": [-7.6, -6.9, -6.4], "range": [7.6, 6.9, 6.4], "range_without_RPBE": [0.0, 0.0, 0.0]}}}, "in_rev-vdW-DF2": {"apart": {"CH3C(CH3)NH*": "C to 1 Co; N to 1 Co and 1 Si", "CH3C(CH3)N*": "N to 1 Co and 1 Si", "H*": "H to 1 Co and 1 Si"}, "along_the_path": {"before": {"eV_against_the_top_on_the_structures_mesh": -0.98, "parting_N10–H11_Å": 1.03, "bonded": "C to 1 Co; N to 1 Co and 1 Si"}, "top": {"eV_against_the_top_on_the_structures_mesh": 0.0, "parting_N10–H11_Å": 1.34, "bonded": "N to 1 Co and 1 Si; H to 1 Co"}, "after": {"eV_against_the_top_on_the_structures_mesh": -0.85, "parting_N10–H11_Å": 2.48, "bonded": "N to 1 Co and 1 Si; H to 1 Co"}}, "at_the_top": {"bonds_to_the_slab_Å": {"N10–Si(s)": [1.85], "N10–Co(s)": [2.0], "H11–Co(s)": [1.57]}, "own_bonds_Å": {"C1–C5": 1.49, "C5–C6": 1.49, "C5–N10": 1.3, "N10–H11": 1.34}, "bader_charge_e": -0.46, "bader_charges_e": {"C1": 0.01, "C5": 0.62, "C6": 0.01, "N10": -1.41}, "work_function_eV": {"clean": 4.79, "with_it": 3.86}, "d_band_centre_of_the_bonded_atoms_when_clean_eV": -1.05, "largest_move_of_a_slab_atom_Å": 0.11, "wavenumbers_cm-1": "955i 46 74 106 126 153 215 258 295 449 491 554 682 849 886 954 1043 1062 1243 1342 1350 1400 1408 1412 1425 1549 1803 2902 2908 2975 2976 3028 3033", "structure_Å": "C1 0.00 0.00 3.34; H2 0.27 1.05 3.13; H3 -1.04 -0.14 2.99; H4 0.02 -0.20 4.41; C5 0.88 -0.94 2.58; C6 1.04 -2.34 3.06; H7 1.16 -2.37 4.16; H8 1.88 -2.85 2.57; H9 0.12 -2.91 2.82; N10 1.43 -0.56 1.46; H11 1.60 0.76 1.49; Si(s) 2.23 -1.46 0.05; Co(s) 1.13 0.76 0.00"}}, "notes": ["No barrier was sought between the gas and its adsorbed state."], "run_times": ["a search for a fragment's poses with the learned potential PET-MAD (107 atoms): 564 s on 16 vCPUs (AMD EPYC).", "a search for a step's saddles with the learned potential PET-MAD (107 atoms): 1,183 s on 16 vCPUs (AMD EPYC).", "rev-vdW-DF2 search for a saddle and its ends in our DFT code, with the learned potential PET-MAD choosing the steps (107 atoms): 1,177 s on 16 vCPUs (AMD EPYC).", "rev-vdW-DF2 relaxation of a slab in our DFT code (96 atoms): 26 s on 16 vCPUs (AMD EPYC).", "rev-vdW-DF2 single point on a slab in our DFT code, with a search for lower electronic states, 3 runs (96 to 107 atoms): 18 to 492 s each on 16 vCPUs (AMD EPYC).", "r²SCAN+rVV10 single point on a slab in our DFT code, with a search for lower electronic states, 2 runs (96 to 107 atoms): 138 to 173 s each on 16 vCPUs (AMD EPYC).", "optB88-vdW single point on a slab in our DFT code, with a search for lower electronic states, 2 runs (96 to 107 atoms): 42 to 172 s each on 16 vCPUs (AMD EPYC, Intel Xeon).", "RPBE single point on a slab in our DFT code, with a search for lower electronic states, 2 runs (96 to 107 atoms): 36 to 48 s each on 16 vCPUs (AMD EPYC).", "searches for saddles and their ends with a learned potential, and not DFT (107 atoms): 25 s on one shared H100.", "rev-vdW-DF2 force constants of an adsorbate by finite differences in our DFT code, 2 runs (107 atoms): 572 to 680 s each on 16 vCPUs (AMD EPYC)."]}